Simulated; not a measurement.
{"material": "amorphous SiO₂/largely crystalline HfO₂ with an oxide layer of 50% Na and 50% Tc, at 10.9×10¹⁴ cations/cm²", "family": "thinner and thicker dipole layers between amorphous silica and largely crystalline hafnia", "design": {"dopant": "Na", "codopant": "Tc", "share": 50, "cations": 12}, "added_cations_1e14_per_cm2": {"Na": 5.44, "Tc": 5.44}, "method": "Learned potentials made this structure. NEP89 quenched the two films, and PET-MAD relaxed them, and then, with every mass set to 25 u, melted the middle of the stack at 5000 K, held it at 3200 K for 4.5 ps, cooled it to 1400 K in 9 ps and then to 100 K, and relaxed it. r²SCAN at 500 eV (PAW, Γ point, dipole correction) then relaxed it for up to 12 steps, towards 0.12 eV/Å. Atoms tagged 0 stayed where the potentials put them, and those tagged 2 moved as one body. The undoped stacks' and crystalline oxides' values were calculated beforehand in the DFT code, with the same PAW files. A threshold shift is the vacuum step of a blank, which is the same stack with a layer of HfO₂, less this stack's. In trials with Tc alone, at eight cations a cell, no chain of bonds joined the silica to the hafnia in 8 of 11 cells. The shift of such a cell is that of two separate faces with the oxide between them, and not of a bonded gate stack. The blank's layer has as many cations as this one. What HSE06 adds to the blank is taken from a blank with eight. No cell was tested for whether bonds still join the silica to the hafnia.", "check_against_measurements": "At this dose the method failed its check. With La, Al and Y, mean shifts from the blank were 0.37 V off, where predicting no shift gives 0.29, though the three came out in the measured order. From the stack with no layer, which wasn't the check's zero, they were 0.20 V off. The measured values were interpolated or scaled from other doses, and the other elements and quantities are unchecked at this one. No measured shift was compared for Na. No measured shift was compared for Tc.", "limits": "There is no silicon channel, gate metal or fixed charge, and the layer was put at the interface by hand. The potentials have no explicit long-range electrostatics. PET-MAD's energies favour large dipoles more than r²SCAN's do, so it probably exaggerates differences between layers. The slab's free faces can set its gap. The melt's height is fixed by an assumed volume for each oxide, which the added thickness mostly repeats.", "note": "This is one small glass. Its step scatters from glass to glass by 0.6 to 1.2 V, depending on the layer, so only the mean of many is a prediction. A state's shares are as the DFT code divides it among the atoms, and another division would give other shares.", "zero_of_the_shifts": "The blank only adds HfO₂ to HfO₂, which should shift nothing, yet its vacuum step lies 0.41 ± 0.05 V from that of the stack with no layer, for an unknown cause. So the zero of these shifts is unsure by about that much, and those from the blank were mostly more negative than the measured ones.", "left_out_of_the_mean_because": "the gap was under 0.2 eV", "r2SCAN": {"vacuum_step_hafnia_less_silica_eV": -2.688, "slab_gap_eV": 0.056, "highest_filled_state_shares": {"O": 0.94, "Si": 0.05, "Hf": 0.0, "Tc": 0.0, "Na": 0.01}, "lowest_empty_state_shares": {"O": 0.48, "Si": 0.0, "Hf": 0.01, "Tc": 0.5, "Na": 0.01}, "threshold_shift_V": 1.619, "largest_force_left_eV_per_angstrom": 0.2, "dopants": {"Na": {"effective_coordination_number": 3.86, "oxygen_bond_angstrom": 2.354, "share_of_its_oxygens_on_Si": 0.38, "share_of_its_oxygens_on_Hf": 0.25}, "Tc": {"effective_coordination_number": 3.93, "oxygen_bond_angstrom": 1.719, "share_of_its_oxygens_on_Si": 0.12, "share_of_its_oxygens_on_Hf": 0.28}}, "Si_O_Si_bridges": 45, "oxygens_on_one_Si": 6, "O_O_bonds": 0}, "structure_from_the_learned_potentials": {"cell_angstrom": [10.5, 10.5, 32.0], "elements": "O O Si O Si O Si O O O O Si O Si O O Si O O O O O O Si O O O O Si O O O Si Si Si O O Si O O Si O Si O O Si Si O O Si O Si Si O Si Si O O O O O O O O O O O Si O O Si Si O O Hf Hf O O O Hf Hf O O O O Hf Hf O Hf O Hf Hf O O O O O O O Hf Hf O O O O O O O O O Hf Hf O O O Hf Hf O O Hf O Hf O O O O Hf O Hf Hf O Hf Hf O O O O O Hf O Hf O O O O O O O O O Tc O Na Tc Na Tc O O O O O O O O Na O O O Tc Na O Na Tc Na O O Tc O O O", "tags": "000011001110110101010000001100001000010110110011101011110100011001001010111221221112122122212111212211112111122112121222212221112221122212121221111111111111111111111111111111111111", "positions_angstrom": [[2.664, 7.051, 7.43], [5.564, 3.476, 7.902], [6.219, 0.589, 6.932], [2.446, 10.055, 8.842], [4.119, 4.629, 12.701], [6.568, 10.424, 12.85], [6.163, 3.412, 6.401], [1.375, 8.033, 5.397], [8.877, 5.251, 18.542], [6.61, 6.744, 10.026], [9.14, 9.204, 11.745], [8.824, 4.387, 7.219], [4.907, 5.825, 11.855], [5.287, 2.359, 11.298], [7.292, 1.156, 8.044], [0.893, 5.466, 10.419], [5.41, 6.345, 5.908], [4.011, 7.107, 9.762], [6.736, 7.254, 5.598], [0.508, 10.305, 10.239], [0.376, 8.959, 7.649], [8.032, 5.595, 7.899], [9.531, 3.603, 8.459], [0.558, 3.048, 8.481], [3.46, 4.846, 8.48], [6.916, 9.828, 6.197], [5.182, 3.286, 12.634], [4.612, 0.853, 11.392], [0.179, 8.973, 6.05], [4.008, 6.889, 5.214], [3.392, 2.081, 8.502], [5.607, 4.732, 5.584], [1.254, 4.123, 11.201], [7.649, 8.38, 6.389], [3.836, 6.4, 8.357], [9.908, 4.815, 6.078], [5.872, 1.86, 5.934], [9.708, 0.07, 11.207], [5.21, 6.528, 7.506], [1.151, 7.888, 9.863], [9.825, 2.562, 13.069], [7.77, 8.082, 7.999], [5.223, 7.066, 10.858], [9.216, 6.842, 9.858], [9.162, 8.438, 5.751], [3.307, 0.58, 7.879], [7.862, 6.808, 8.994], [10.218, 1.128, 12.359], [0.071, 3.733, 12.224], [0.934, 4.253, 5.973], [2.663, 4.192, 11.984], [4.21, 3.451, 8.765], [7.32, 0.981, 9.674], [6.519, 10.148, 10.113], [1.05, 9.284, 9.096], [5.762, 10.041, 11.586], [0.987, 2.714, 5.351], [4.452, 3.348, 10.324], [1.383, 4.032, 7.502], [1.86, 5.415, 5.34], [4.829, 0.07, 7.628], [1.21, 2.977, 9.983], [8.841, 0.914, 10.137], [2.594, 0.757, 6.424], [7.766, 3.491, 6.42], [6.706, 2.234, 10.528], [0.278, 0.039, 5.544], [2.464, 6.873, 5.81], [5.12, 8.53, 11.545], [0.528, 1.597, 7.733], [0.139, 6.883, 10.621], [1.073, 1.298, 6.203], [4.914, 3.531, 23.106], [2.345, 6.977, 22.98], [8.73, 5.219, 22.616], [2.516, 8.714, 26.366], [1.045, 8.717, 24.972], [5.14, 1.774, 21.237], [9.016, 8.725, 24.765], [2.517, 1.712, 26.365], [8.724, 8.756, 22.57], [10.171, 10.424, 23.089], [4.895, 6.934, 23.132], [1.37, 10.465, 26.786], [6.78, 1.078, 16.86], [2.516, 5.21, 26.363], [10.433, 3.463, 25.25], [4.819, 8.59, 21.196], [7.77, 5.215, 26.35], [3.814, 6.962, 26.736], [5.179, 6.964, 25.26], [3.58, 1.736, 22.625], [3.813, 10.463, 26.741], [7.302, 5.278, 21.15], [10.059, 5.208, 21.142], [4.908, 10.424, 23.035], [9.016, 1.714, 24.768], [2.223, 1.825, 21.017], [1.048, 5.212, 24.967], [5.177, 10.464, 25.262], [3.447, 5.236, 22.7], [7.664, 3.236, 22.496], [2.384, 0.025, 22.814], [10.078, 8.752, 21.086], [3.762, 8.718, 24.78], [7.449, 7.379, 12.868], [10.13, 6.979, 23.067], [2.391, 3.437, 22.942], [8.59, 9.729, 17.859], [6.292, 8.715, 24.966], [5.18, 3.463, 25.26], [0.943, 3.469, 21.476], [10.152, 3.475, 23.111], [6.294, 1.712, 24.973], [0.603, 5.217, 17.007], [10.435, 6.964, 25.248], [3.468, 8.702, 22.687], [9.067, 6.967, 26.718], [6.624, 10.462, 26.784], [7.769, 8.715, 26.352], [9.02, 5.216, 24.765], [6.128, 6.954, 21.463], [1.369, 3.464, 26.786], [9.065, 10.467, 26.728], [3.766, 1.711, 24.779], [6.047, 3.699, 19.192], [0.988, 10.476, 21.337], [7.308, 8.618, 20.956], [7.771, 1.713, 26.356], [10.431, 10.467, 25.253], [3.814, 3.46, 26.736], [5.974, 10.295, 21.201], [8.917, 1.66, 22.696], [6.294, 5.215, 24.966], [6.625, 3.468, 26.781], [1.372, 6.961, 26.781], [7.625, 7.014, 22.892], [9.064, 3.466, 26.721], [0.921, 6.98, 21.474], [3.766, 5.21, 24.779], [6.027, 3.634, 21.369], [1.048, 1.715, 24.971], [6.626, 6.966, 26.779], [7.619, 0.118, 22.465], [8.366, 2.854, 13.522], [3.966, 5.002, 14.203], [0.587, 6.758, 19.258], [0.67, 0.299, 16.163], [6.017, 6.623, 19.137], [3.9, 5.026, 18.017], [5.581, 5.153, 18.303], [10.17, 1.685, 21.146], [8.758, 7.953, 19.222], [0.064, 5.214, 18.609], [2.48, 5.028, 15.674], [7.915, 0.777, 18.095], [9.417, 6.557, 14.387], [7.163, 0.786, 19.701], [0.299, 2.517, 14.476], [9.066, 9.154, 14.343], [4.771, 5.246, 21.153], [6.34, 5.148, 16.809], [9.135, 1.937, 17.994], [3.148, 8.112, 18.437], [2.332, 0.986, 11.029], [2.082, 8.673, 21.146], [2.042, 5.231, 21.191], [3.282, 10.428, 16.997], [9.031, 7.82, 13.299], [2.825, 2.669, 18.755], [4.439, 10.426, 19.464], [7.106, 4.744, 13.666], [3.097, 9.79, 18.55], [7.107, 1.193, 14.42], [10.495, 7.13, 12.202], [2.594, 0.925, 14.283], [1.485, 1.544, 15.387], [2.24, 2.603, 16.523], [1.568, 10.406, 19.198], [0.78, 3.742, 19.281]]}, "structure_after_r2SCAN": {"cell_angstrom": [10.5, 10.5, 32.0], "elements": "O O Si O Si O Si O O O O Si O Si O O Si O O O O O O Si O O O O Si O O O Si Si Si O O Si O O Si O Si O O Si Si O O Si O Si Si O Si Si O O O O O O O O O O O Si O O Si Si O O Hf Hf O O O Hf Hf O O O O Hf Hf O Hf O Hf Hf O O O O O O O Hf Hf O O O O O O O O O Hf Hf O O O Hf Hf O O Hf O Hf O O O O Hf O Hf Hf O Hf Hf O O O O O Hf O Hf O O O O O O O O O Tc O Na Tc Na Tc O O O O O O O O Na O O O Tc Na O Na Tc Na O O Tc O O O", "tags": "000011001110110101010000001100001000010110110011101011110100011001001010111221221112122122212111212211112111122112121222212221112221122212121221111111111111111111111111111111111111", "positions_angstrom": [[2.664, 7.051, 7.43], [5.564, 3.476, 7.902], [6.219, 0.589, 6.932], [2.446, 10.055, 8.842], [4.185, 4.601, 12.659], [6.481, 10.483, 12.818], [6.163, 3.412, 6.401], [1.375, 8.033, 5.397], [9.27, 4.508, 18.252], [6.642, 6.743, 10.027], [9.155, 9.229, 11.867], [8.824, 4.387, 7.219], [4.949, 5.775, 11.781], [5.287, 2.308, 11.265], [7.292, 1.156, 8.044], [0.884, 5.452, 10.465], [5.41, 6.345, 5.908], [4.023, 7.125, 9.753], [6.736, 7.254, 5.598], [0.496, 10.238, 10.238], [0.376, 8.959, 7.649], [8.032, 5.595, 7.899], [9.531, 3.603, 8.459], [0.558, 3.048, 8.481], [3.46, 4.846, 8.48], [6.916, 9.828, 6.197], [5.187, 3.223, 12.607], [4.592, 0.81, 11.279], [0.179, 8.973, 6.05], [4.008, 6.889, 5.214], [3.392, 2.081, 8.502], [5.607, 4.732, 5.584], [1.284, 4.111, 11.22], [7.649, 8.38, 6.389], [3.836, 6.4, 8.357], [9.908, 4.815, 6.078], [5.872, 1.86, 5.934], [9.732, 0.05, 11.219], [5.21, 6.528, 7.506], [1.19, 7.852, 9.844], [9.931, 2.509, 13.1], [7.77, 8.082, 7.999], [5.245, 7.049, 10.828], [9.238, 6.863, 9.855], [9.162, 8.438, 5.751], [3.307, 0.58, 7.879], [7.886, 6.809, 8.986], [10.316, 1.11, 12.333], [0.14, 3.708, 12.287], [0.934, 4.253, 5.973], [2.695, 4.187, 12.009], [4.21, 3.451, 8.765], [7.328, 0.95, 9.666], [6.537, 10.108, 10.094], [1.067, 9.25, 9.083], [5.738, 10.026, 11.542], [0.987, 2.714, 5.351], [4.462, 3.334, 10.32], [1.383, 4.032, 7.502], [1.86, 5.415, 5.34], [4.829, 0.07, 7.628], [1.208, 2.979, 9.993], [8.839, 0.877, 10.169], [2.594, 0.757, 6.424], [7.766, 3.491, 6.42], [6.714, 2.201, 10.516], [0.278, 0.039, 5.544], [2.464, 6.873, 5.81], [5.169, 8.488, 11.563], [0.528, 1.597, 7.733], [0.155, 6.885, 10.628], [1.073, 1.298, 6.203], [5.483, 2.757, 22.639], [2.913, 6.202, 22.526], [9.277, 4.441, 22.158], [3.075, 7.945, 25.905], [1.605, 7.948, 24.512], [5.63, 0.995, 20.761], [9.575, 7.956, 24.304], [3.077, 0.943, 25.904], [9.298, 7.99, 22.107], [10.753, 9.66, 22.629], [5.462, 6.168, 22.666], [1.929, 9.697, 26.326], [7.248, 0.512, 16.78], [3.076, 4.441, 25.902], [10.993, 2.695, 24.789], [5.385, 7.854, 20.751], [8.33, 4.447, 25.889], [4.374, 6.194, 26.275], [5.739, 6.196, 24.799], [4.127, 0.981, 22.173], [4.373, 9.694, 26.28], [7.847, 4.497, 20.725], [10.605, 4.436, 20.69], [5.477, 9.67, 22.591], [9.576, 0.946, 24.307], [2.761, 1.066, 20.584], [1.608, 4.444, 24.506], [5.737, 9.696, 24.802], [4.02, 4.468, 22.231], [8.217, 2.45, 22.032], [2.955, -0.746, 22.36], [10.648, 8.004, 20.619], [4.322, 7.95, 24.319], [7.882, 7.082, 13.372], [10.695, 6.214, 22.607], [2.948, 2.681, 22.497], [9.287, 9.349, 17.648], [6.851, 7.947, 24.506], [5.74, 2.695, 24.799], [1.5, 2.706, 21.031], [10.705, 2.697, 22.652], [6.853, 0.944, 24.512], [0.895, 4.451, 16.623], [10.994, 6.196, 24.788], [4.034, 7.927, 22.23], [9.626, 6.199, 26.257], [7.183, 9.694, 26.324], [8.328, 7.947, 25.891], [9.579, 4.448, 24.304], [6.701, 6.202, 20.994], [1.929, 2.696, 26.326], [9.624, 9.698, 26.267], [4.325, 0.942, 24.318], [6.603, 2.986, 18.718], [1.575, 9.703, 20.886], [7.883, 7.886, 20.497], [8.331, 0.945, 25.895], [10.991, 9.698, 24.792], [4.373, 2.691, 26.275], [6.558, 9.557, 20.788], [9.47, 0.88, 22.221], [6.853, 4.447, 24.505], [7.184, 2.699, 26.32], [1.932, 6.193, 26.32], [8.195, 6.256, 22.42], [9.624, 2.697, 26.26], [1.485, 6.212, 21.021], [4.325, 4.442, 24.319], [6.587, 2.84, 20.889], [1.607, 0.947, 24.51], [7.185, 6.198, 26.319], [8.18, -0.679, 22.096], [8.49, 2.746, 13.623], [4.176, 5.005, 14.164], [1.078, 5.989, 18.831], [1.236, -0.044, 15.749], [6.605, 5.912, 18.72], [4.427, 4.413, 17.692], [6.111, 4.462, 17.882], [10.733, 0.898, 20.681], [9.389, 7.371, 18.684], [0.456, 4.444, 18.246], [2.996, 5.027, 15.834], [8.508, 0.341, 17.896], [10.237, 7.213, 14.683], [7.874, 0.341, 19.569], [0.464, 2.37, 14.486], [8.96, 9.424, 14.38], [5.342, 4.469, 20.69], [6.791, 4.475, 16.351], [9.607, 1.598, 17.678], [3.828, 7.331, 17.882], [2.322, 0.937, 11.018], [2.643, 7.894, 20.704], [2.6, 4.465, 20.742], [3.974, 9.669, 16.473], [9.304, 7.995, 13.499], [2.985, 1.576, 18.234], [5.322, 9.566, 18.852], [7.01, 4.5, 13.691], [3.892, 9.01, 18.011], [7.568, 0.812, 14.368], [10.526, 7.174, 12.2], [2.676, 0.859, 13.578], [1.826, 1.319, 14.96], [2.831, 2.198, 16.049], [2.437, 9.688, 18.762], [1.268, 2.986, 18.863]]}, "run_times": ["melt and quench of 2 cells with the learned potential PET-MAD, 64 runs (180 atoms): 3,535 to 6,091 s each on 4 vCPUs (AMD EPYC).", "r²SCAN relaxation, 128 runs (180 atoms): 208 to 1,401 s each on 16 vCPUs (AMD EPYC, Intel Xeon).", "HSE06 single point (180 atoms): 2,008 s on 16 vCPUs (AMD EPYC)."]}